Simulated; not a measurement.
{"formula": "SnO2", "space_group": "P4_2/mnm", "property": "core-level shift in X-ray photoemission", "of": {"line": "Sn 3d", "reference": "white tin, in space group 141"}, "method": {"name": "r²SCAN without spin–orbit coupling, with a core electron taken out of one atom in a supercell of 48 atoms, and the valence electrons relaxed (ΔSCF). Our own script subtracts the reference crystal's result", "program": "VASP 6.6.1, with our DFT code and pydefect 0.10.1 for a charged supercell's images", "known_error": "In our tests on 16 lines of oxides with a gap, 11 shifts were 0.4 to 1.5 eV above the measured ones, by 1.1 on average, and the others, which were Ti's and those of the narrow-gap Bi₂O₂Se, were up to 0.8 below them."}, "notes": ["The hole leaves the supercell charged. The screening part includes a correction of +0.61 eV for its periodic images, with the electrons' permittivity of 4.0 to 4.4 that our DFT code gives in r²SCAN.", "Counted from the valence band's top, as the known error's measurements of such crystals are too, a shift tells as much of that top as of the atom's charge. Counted from the Fermi level, as most spectra are, the line would lie higher by up to that top's real distance from the conduction band. The top is r²SCAN's, whose error differs between kinds of state, so a small shift between two crystals with unlike tops may be the functional's.", "A positive shift is a higher binding energy than the reference's. The initial-state part is from the level's depth in the ground state, and the screening part is positive where the hole is screened less well than in the reference. Satellites, vibrations and surfaces are left out.", "The level's depth is from the crystal's own cell, and the screening part from two runs of the supercell with the same settings, with the hole and without. There the hole's atom is a species of its own, and the others may have softer PAW files.", "The reference was calculated at its measured structure.", "The remaining notes are on the crystal's structure and ground state.", "The gap of an oxide of Zn, Cd, In or tetravalent Sn in r²SCAN is often half the real one."], "structure": {"cell": {"a": 4.76, "c": 3.201}, "sites": [["Sn", "2a", 0, 0, 0], ["O", "4f", 0.3059, 0.3059, 0]], "relaxed_in": "r²SCAN", "starting_structure": "a measured one from the Crystallography Open Database"}, "values": {"binding_energy_from_the_valence_band_top_eV": 484.65, "binding_energy_shift_eV": -0.25, "initial_state_part_eV": -2.09, "screening_part_eV": 1.84, "counted_from": "the valence band's top", "reference_counted_from": "the Fermi level"}, "ground_state": {"method": "r²SCAN", "program": "our DFT code", "energy_above_hull_meV_per_atom": 0, "magnetic_order": "none"}, "run_times": {"this_property": ["Our DFT code, r²SCAN DFPT permittivity and Born charges with their ground state (6 atoms, 250 k-points, 250-point k-mesh for the density and further k-points of its own for the field's response): 28 s on 4 vCPUs (AMD EPYC).", "pydefect, image-charge correction: 1 s on 4 vCPUs (AMD EPYC).", "Its runs, timed or not, include those on its reference."]}}